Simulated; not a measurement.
{"formula": "InAlF4", "space_group": "I4/mcm", "property": "spin–orbit splittings at the band edges", "method": {"name": "r²SCAN with spin–orbit coupling", "program": "dft", "known_error": "In our tests on 11 semiconductors with no atom heavier than tellurium, r²SCAN's split-off energies were typically 5% under the measured ones (in Carrier and Wei, arXiv:cond-mat/0403409), while its gaps are usually too narrow, and its spin splittings have had only one test against measurement (Sakano et al., arXiv:1205.3005)."}, "notes": ["The bands, and so the gap, were made self-consistent with spin–orbit coupling, with no atom moved.", "The crystal has an inversion, which with time reversal keeps every level twofold, so no band's spins are split.", "Coordinates of k are in the reciprocal axes of the conventional cell.", "The remaining notes are on the crystal's structure and ground state.", "The gap of a halide in r²SCAN is typically 25 to 35% too narrow, by our tests."], "caution": "The crystal's structure or ground state is in some doubt; see the notes after the results.", "values": {"r²SCAN_gap_without_the_coupling_eV": 3.33, "r²SCAN_gap_with_the_coupling_eV": 3.3, "valence_top_at": "zone-boundary point k = (0, 0, 1)", "conduction_bottom_at": "zone-boundary point k = (0.5, 0.5, 0)", "valence_spin_splitting_meV": 0, "valence_spin_splitting_coefficient_α_eV_Å": 0, "conduction_spin_splitting_meV": 0, "conduction_spin_splitting_coefficient_α_eV_Å": 0}, "structure": {"cell": {"a": 5.072, "c": 12.762}, "sites": [["In", "4b", 0, 0.5, 0.25], ["Al", "4c", 0, 0, 0], ["F", "8f", 0, 0, 0.1392], ["F", "8h", 0.2031, 0.7031, 0]], "relaxed_in": "r²SCAN", "starting_structure": "a guess, made by putting other elements into another crystal's structure, and relaxing or resizing it with learned potentials"}, "ground_state": {"method": "r²SCAN", "program": "dft", "energy_above_hull_meV_per_atom": 39, "magnetic_order": "none"}, "notes_on_the_results": {"notes": ["Without the coupling, neither edge is a threefold level that lies clear of the other bands, so no split-off energy is given.", "The remaining notes are on the crystal's structure and ground state.", "Another structure of this formula, one built by analogy with a form of TlAlF₄, in space group Imma, lies 17 meV per atom below the crystal."]}, "run_times": {"this_property": ["r²SCAN+SOC single point with band energies (12 atoms, 75 k-points, with a search for the band edges over many further k-points): 7 s on 16 vCPUs (AMD EPYC)."]}}